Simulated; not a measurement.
{"formula": "GaN", "space_group": "P6_3mc", "property": "refractive index and optical absorption", "method": {"name": "r²SCAN by independent particles, moved to HSE06's gap, without excitons, local fields, phonons or spin–orbit coupling", "program": "dft", "known_error": "In our tests on 54 crystals with direct gaps over 1.2 eV, it missed the refractive index measured below the gap by 3% on average, while Abbe numbers were about a quarter too high, and absorption near the edge was often only half the measured."}, "notes": ["The onsets share the error of HSE06's gap. In our tests on 150 semiconductors to which it gave 1 to 4 eV, HSE06 missed the measured gap by 0.3 eV on average, and was up to about 1 eV too narrow in ionic ones.", "The remaining notes are on the crystal's structure and ground state.", "The gap in r²SCAN is typically 20 to 30% too narrow, by our tests."], "values": {"refractive_index_at_long_wavelengths": 2.22, "electronic_permittivity": 4.94, "refractive_index_at_589_nm": 2.29, "refractive_index_at_589_nm_by_polarisation": {"across c": 2.28, "along c": 2.31}, "birefringence_at_long_wavelengths": 0.026, "birefringence_at_589_nm": 0.03, "abbe_number": 22, "onset_of_direct_absorption_at_1_per_μm_eV": 3.22, "onset_above_band_gap_eV": 0.02, "onset_of_direct_absorption_at_10_per_μm_eV": 4.2, "direct_absorption_at_589_nm_per_μm": 0, "efficiency_of_an_ideal_solar_cell_0.5_μm_thick_by_direct_absorption_percent": 2.7}, "measured": ["The measured electronic permittivity is 5.11, in the basal plane, at room temperature, by infrared reflectance, on a film (Chen et al., Proceedings of SPIE, 2008).", "The measured refractive index is 2.342, for light of 1,064 nm polarised along c, by prism coupling, on a film (Sanford et al., Journal of Applied Physics, 2003).", "The measured refractive index is 2.304, for light of 1,064 nm polarised in the basal plane, by prism coupling, on a film (Sanford et al., Journal of Applied Physics, 2003).", "An index that is measured with visible or near-infrared light lies above its long-wavelength limit, and the more so the nearer the light is to the gap.", "Measured: electronic permittivity 5.35 (hexagonal, 298 K).", "Measured: electronic permittivity 5.3.", "Measured: refractive index 2.4 (hexagonal).", "Measured: refractive index 2.29 (wurtzite, in the basal plane, 300 K, long-wavelength value, extrapolated to 0 eV, interference).", "Measured: refractive index 2.4 (at 589 nm, along c).", "Measured: refractive index 2.3 (wurtzite, in the basal plane, 298 K, average between LO phonon and gap (n infinity)).", "Measured: refractive index 2.6 (at 400 nm).", "Measured: refractive index 2.4 (wurtzite, along c, 298 K, average between LO phonon and gap (n infinity))."], "structure": {"cell": {"a": 3.183, "c": 5.183}, "sites": [["Ga", "2b", "1/3", "2/3", 0], ["N", "2b", "1/3", "2/3", 0.3769]], "relaxed_in": "r²SCAN", "starting_structure": "a calculated one from the Materials Project"}, "ground_state": {"method": "r²SCAN", "program": "dft", "energy_above_hull_meV_per_atom": 0, "magnetic_order": "none"}, "notes_on_the_results": {"notes": ["Every transition is moved up by 0.85 eV, which makes the least direct gap 3.20 eV, as in HSE06. That is also its band gap.", "The transition across r²SCAN's least direct gap, at Γ, is allowed: its Kane energy 2|p|²/m is 7.3 eV, as a mean over polarisations (11 across c and 0.00 along c). That is summed over the 2 transitions within about 0.03 eV of the lowest. Another strong transition lies only 0.03 eV higher, and isn't counted.", "The polarisations' onsets lie close together: their spread, from where one reaches 1 per μm to where all do, is 0.03 eV.", "Up to 10 eV, the mean ε₂, smoothed, has peaks of 6.8 at 7.2 eV, 7.3 at 8.0 eV and 7.9 at 9.3 eV.", "Sunlight (AM1.5G) offers 1.1 mA/cm² above the band gap of 3.20 eV, of which a film 500 nm thick on a mirror, with no reflection at its front, absorbs 1.0. With only the radiative loss of a perfect absorber with that gap, a film's efficiency would be 2.7%."]}, "run_times": {"this_property": ["HSE06 single point (4 atoms, 245 k-points): 5 s on 16 vCPUs (Intel Xeon).", "r²SCAN single point with independent-particle optics, 2 runs (4 atoms, 486 k-points): 6 s (1 k-point for the optics, 7 empty bands) and 35 s (12 empty bands) on 4 vCPUs (Intel Xeon).", "Together these used 4.1 vCPU-minutes."]}}